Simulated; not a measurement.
{"formula": "ZnGaAlO4", "space_group": "Imma", "property": "quasiparticle band gap", "method": {"name": "G₀W₀ from r²SCAN with the DFT code's correction for the incomplete basis and the self-energy's off-diagonal terms, without phonons or spin–orbit coupling, but for the values that name the coupling", "program": "The DFT code, with the basis correction and the off-diagonal terms from", "known_error": "In our tests on 8 compounds of Zn, G₀W₀ from r²SCAN with the basis correction and the self-energy's diagonal alone missed 4 measured band gaps by 0.3 eV on average (by 11% in the median) and by 0.6 at worst, and was too wide in 3 and too narrow in 1. It lay from 0.13 eV below to 1.20 eV above the 4 measured optical gaps, which excitons can lower, and differed from them by 18% in the median. Spin–orbit coupling was included in those tests. This record also has the off-diagonal terms, which usually narrow the gaps of Zn's oxides. With them and with spin–orbit coupling, in 3 compounds of Zn, G₀W₀ from r²SCAN missed 3 measured band gaps by 0.2 eV on average (by 9% in the median) and by 0.3 at worst, and was too wide in 2 and too narrow in 1."}, "notes": ["For the gap with spin–orbit coupling, each band edge is moved as the coupling moves it in r²SCAN.", "Excitons absorb light below this gap: by some tens of meV in a covalent semiconductor, by up to several tenths of an eV in an oxide, and by 1 to 4 eV where molecular ions or separate groups, such as NO₂⁻ or VO₄³⁻, hold them.", "Coordinates of k are in the reciprocal axes of the conventional cell."], "values": {"band_gap_eV": 6.1, "gap_type": "indirect", "valence_top_at": "near k = (0.5, 0, 0)", "conduction_bottom_at": "Γ", "least_direct_gap_eV": 6.19, "least_direct_gap_at": "Γ", "numerical_error_eV": 0.25, "quasiparticle_weight_at_valence_top": 0.8, "quasiparticle_weight_at_conduction_bottom": 0.85, "gap_between_the_same_states_in_r²SCAN_eV": 3.93, "gap_between_the_same_states_with_bare_exchange_eV": null, "band_gap_with_spin_orbit_eV": 6.1, "least_direct_gap_with_spin_orbit_eV": 6.19}, "structure": {"cell": {"a": 5.76, "b": 5.835, "c": 8.22}, "sites": [["Zn", "4e", 0, 0.25, 0.6266], ["Ga", "4a", 0, 0, 0], ["Al", "4c", 0.25, 0.25, 0.25], ["O", "8h", 0, 0.0309, 0.2414], ["O", "8i", 0.2298, 0.25, 0.0176]], "relaxed_in": "r²SCAN", "starting_structure": "a calculated one from the Alexandria database"}, "ground_state": {"method": "r²SCAN", "program": "dft", "energy_above_hull_meV_per_atom": 8, "band_gap_eV": 3.93, "magnetic_order": "none"}, "notes_on_the_results": {"notes": ["On 45 k-points, with the screening and the empty bands cut off at 100 eV, G₀W₀'s gap is an unconverged 5.69 eV between the two states that form the edges with the basis correction, but before the bands mix. Extrapolating the mesh, from 16 and 45 points, changes that by −0.01 eV. The DFT code's own correction for the incomplete basis, taken from two further runs on that finer mesh, one without it and one with it and with the program's own choice of bands and screening cutoff, changes it by +0.51 eV. The self-energy's off-diagonal terms, which let the bands mix, are from one more run on that mesh, and change the gap by −0.09 eV. An edge lies between the mesh's points, where the correction is interpolated. The numerical error is about ±0.25 eV, mostly from the basis. The basis's share of that error isn't measured for this crystal, but is taken as 40% of the correction, and at least 0.25 eV. That of the mixing isn't estimated, and is left out.", "An edge lies at a k-point that only the coarser mesh has, so the gap with bare exchange isn't given.", "Where r²SCAN mixes Zn's filled 3d levels into the valence top, the off-diagonal terms can undo part of that and raise the top, though no second code has checked by how much.", "The weights Z, the gaps between the same states and any remark on the bands' order are for the states before they mix.", "The compact d levels of Zn converge very slowly with the basis in GW, so where they form a band edge, the gap rests on the DFT code's correction for that basis, and may be off by a few tenths of an eV. Its accuracy isn't established for Zn, where the error may be larger.", "Spin–orbit coupling changes r²SCAN's gap by under 0.02 eV.", "The quasiparticle equation is linearised, but for the off-diagonal terms' effect, which is the difference between its roots with and without them. The weights Z are from the runs without the basis correction.", "The DFT code gives the quasiparticle levels and their correction for the basis, and our own scripts extrapolate them in k-points and interpolate them onto a denser mesh of k-points."]}, "run_times": {"this_property": ["G₀W₀@r²SCAN quasiparticle energies with their ground state, 2 runs (14 atoms, 366 bands, 100 eV screening cutoff): 18 s (16 k-points) and 36 s (45 k-points) on 4 vCPUs (AMD EPYC).", "r²SCAN single point with band energies, 2 runs (14 atoms, 4×4×4 k-mesh): 7 s (bands at 2 k-points) and 11 s (bands at 13 k-points) on 4 vCPUs (AMD EPYC).", "G₀W₀@r²SCAN quasiparticle energies without the basis correction, with their ground state (14 atoms, 45 k-points, 366 bands, 100 eV screening cutoff): 45 s on 4 vCPUs (Intel Xeon).", "G₀W₀@r²SCAN quasiparticle energies with the basis correction, with their ground state (14 atoms, 45 k-points, 253 bands, 100 eV screening cutoff): 47 s on 4 vCPUs (Intel Xeon).", "G₀W₀@r²SCAN quasiparticle energies with the basis correction and off-diagonal terms, with their ground state (14 atoms, 45 k-points, 253 bands, 100 eV screening cutoff): 57 s on 4 vCPUs (Intel Xeon).", "r²SCAN+SOC single point with band energies (14 atoms, 4×4×4 k-mesh, with a search for the band edges over many further k-points): 11 s on 16 vCPUs (AMD EPYC).", "Together these used 18 vCPU-minutes."]}}